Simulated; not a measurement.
{"formula": "As2Te3", "space_group": "C2/m", "property": "a dopant's or impurity's charge states, levels and formation energy", "of": {"defect": "F on Te's site", "site": ["Te", "4i", 0.2785, 0, 0.3361]}, "series": ["Guests on Te's site in As2Te3 (C2/m)", "F on Te's site in different crystals"], "results": {"r²SCAN+rVV10": {"method": {"name": "r²SCAN+rVV10 supercell at one k-point, searched from several starting structures in PBEsol, corrected for its size, and set against HSE06's band edges, with the energies of the states that are stable or nearly so from a larger supercell of 100 atoms at four k-points", "program": "VASP 6.6.1 for the supercells and the alignment of the band edges, and our DFT code for the host's permittivities, gap in HSE06 and competing phases, with our own scripts for the search, the relaxations and the size correction", "known_error": "As it's run here, 16 levels of single donors were 0.12 eV from measured ones on average, or 39% of their mean depth. It gave no value for 4 more, which may be the harder ones. For impurities of all sorts it missed our pass mark in Ge, since it lacked over a fifth of the levels and it often mistook the change from one guest to another: 29 levels were 24% of the gap off on average, and mostly too high. The tests of the method as it's run here weren't blind: the calculation, and our rules for which values count, were refined after results on those cases had been seen, though nothing was fitted to them. With earlier builds and no larger supercell, a blind test missed our pass mark on 20 donors, whose depths were 0.15 eV from measured ones on average (75% of the mean depth). Formation energies were checked only for 8 interstitial 3d metals in Si, and were 0.43 eV (16%) from measured ones on average, and mostly too low.", "formation_energies": "They are VASP's, all raised by 0.01 eV, which is our DFT code's difference from it on single points at a charge of +1, each with its own elements. That is because VASP's PAW files here are lighter."}, "values": {"host_band_gap_in_HSE06_eV": 0.76, "stable_charges": [1, -1], "transition_levels": [{"charges": "+1/-1", "above_valence_band_eV": 0.54, "below_conduction_band_eV": 0.22}], "formation_energy_with_fermi_level_at_valence_band_top_eV": {"+1": 0.48, "-1": 1.57}, "formation_energy_with_fermi_level_in_mid_gap_eV": 0.87, "growth_for_these_energies": {"favours_the_defect": "most", "chemical_potentials_from_elements_at_0_K_eV": {"F": -3.07, "Te": -0.01}, "in_equilibrium_with": ["elemental As", "solid AsF₃ from the Materials Project"]}}, "bader_charges": {"method": "Bader's partition of r²SCAN+rVV10's density in our DFT code, on VASP's structures and spins, in units of e. They are usually much smaller than formal charges.", "by_the_cell's_charge": {"+1": {"guest": -0.71, "atom_that_it_replaces": -0.11, "nearest_neighbours": [{"element": "As", "count": 1, "mean_charge": 0.69, "in_the_perfect_crystal": 0.07}]}, "−1": {"guest": -0.73, "atom_that_it_replaces": -0.11, "nearest_neighbours": [{"element": "As", "count": 1, "mean_charge": 0.62, "in_the_perfect_crystal": 0.07}]}}}, "second_code": {"method": "Our DFT code repeated the stable states in r²SCAN+rVV10 as single points on VASP's structures and spins, with its own PAW files and its own energies of the elements. It then searched each for a lower electronic state, with the spin free and the atoms held. The structures, the band edges, any change in a larger supercell and any hydrogen-like estimate are taken from the first calculation, so those aren't checked.", "levels_above_valence_band": {"(+1/−1)": {"VASP_eV": 0.54, "dft_eV": 0.55, "difference_as_percent_of_the_gap": 1.3}}, "formation_energy_from_the_elements_in_mid_gap": {"VASP_eV": -2.2, "dft_eV": -2.19, "difference_as_percent": 0.5}, "search_by_charge": {"+1": "It found no state more than 0.05 eV lower.", "−1": "It found no state more than 0.05 eV lower."}}}, "HSE06": {"method": {"name": "HSE06 supercell at one k-point, with the atoms relaxed from where r²SCAN+rVV10 left them after a search in PBEsol, and corrected for its size, with r²SCAN+rVV10's changes of energy in a larger supercell of 100 atoms at four k-points", "program": "Our DFT code, after the semilocal runs in VASP 6.6.1, with our own scripts for the search, the relaxations and the size correction", "known_error": "As it's run here, 19 levels of single donors were 0.10 eV from measured ones on average, or 32% of their mean depth. It gave no value for 1 more, which may be the harder ones. For impurities of all sorts it missed our pass mark in Ge, since it lacked over a fifth of the levels and it often mistook the change from one guest to another: 30 levels were 24% of the gap off on average, and mostly too high. The tests of the method as it's run here weren't blind: the calculation, and our rules for which values count, were refined after results on those cases had been seen, though nothing was fitted to them. With an earlier build of VASP, no larger supercell and the atoms held, a blind test missed our pass mark on 20 donors, whose depths were 0.13 eV from measured ones on average (59% of the mean depth)."}, "values": {"host_band_gap_eV": 0.73, "stable_charges": [1, -1], "transition_levels": [{"charges": "+1/-1", "above_valence_band_eV": 0.51, "below_conduction_band_eV": 0.22}]}}, "DD-RSH-CAM": {"method": {"name": "DD-RSH-CAM supercell at one k-point, with the atoms relaxed from where r²SCAN+rVV10 left them after a search in PBEsol, and corrected for its size, with r²SCAN+rVV10's changes of energy in a larger supercell of 100 atoms at four k-points", "program": "Our DFT code, after the semilocal runs in VASP 6.6.1, with our own scripts for the search, the relaxations and the size correction", "known_error": "As it's run here, 20 levels of single donors were 0.15 eV from measured ones on average, or 50% of their mean depth, and mostly too deep. For impurities of all sorts it missed our pass mark in Ge, since it lacked over a fifth of the levels and it often mistook the change from one guest to another: 30 levels were 23% of the gap off on average, and mostly too high. The tests of the method as it's run here weren't blind: the calculation, and our rules for which values count, were refined after results on those cases had been seen, though nothing was fitted to them. With an earlier build of VASP, no larger supercell and the atoms held, a blind test missed our pass mark on 17 donors, whose depths were 0.19 eV from measured ones on average (79% of the mean depth)."}, "values": {"host_band_gap_eV": 0.61, "stable_charges": [1, -1], "transition_levels": [{"charges": "+1/-1", "above_valence_band_eV": 0.45, "below_conduction_band_eV": 0.15}]}}}, "formation_energy_from_the_elements_in_mid_gap": {"about": "The guest comes from its element at 0 K, and any atom that it replaces returns to its own, so no compound limits their chemical potentials. The Fermi level is in the middle of HSE06's gap, and each method has its own lowest charge there. The elements have r²SCAN's structures and magnetic orders in each method, but for weak moments and moves worth under 0.05 eV, and any change that r²SCAN found in a larger supercell is added in each. Unless it's noted otherwise, the r²SCAN and rev-vdW-DF2 values are VASP's, shifted by our DFT code's difference from it on single points in r²SCAN. The HSE06 value comes from the same code and supercells as its levels, with no dispersion forces. The rev-vdW-DF2 value comes from single points in VASP on r²SCAN's structures and spins, at each charge within 0.5 eV of the lowest in r²SCAN. HSE06's and rev-vdW-DF2's formation energies haven't been checked against measurements.", "r²SCAN+rVV10": {"program": "VASP, shifted towards our DFT code", "charge": 1, "energy_eV": -2.19}, "HSE06": {"program": "our DFT code", "charge": 1, "energy_eV": -2.22, "by_charge_with_fermi_level_at_valence_band_top_eV": {"+1": -2.58, "−1": -1.56}}, "rev-vdW-DF2": {"program": "VASP, shifted towards our DFT code", "charge": 1, "energy_eV": -2.06}, "agreement": {"on_the_sign": "they agree", "spread_eV": 0.16, "spread_as_percent_of_the_mean_size": 7}}, "explaining_quantities": {"about": "These are for the first supercell, and the charges that came out stable, except those whose energy is only an estimate. Each functional relaxes from the last one's structure, and stops once it's predicted to gain under 8 meV more (16 in r²SCAN, after its first step), so distances may be a few hundredths of an Å off its own minimum, or still the last one's. One k-point can split bonds that should be equal, by as much as 6% for a soft centre in a narrow gap, and so a splitting of that size doesn't show a real distortion. A guest's move off its site may be false too. Orbitals are Kohn–Sham ones at the supercell's one k-point, which misses the band edges, and count from that functional's own valence-band top with no correction for the cell's charge, so they aren't transition levels. The nearest atoms needn't all be bonded.", "host_band_edges_on_r²SCAN+rVV10's_structure_with_the_mean_potentials_aligned": {"r²SCAN+rVV10": {"valence_band_top_eV": 0.0, "conduction_band_bottom_eV": 0.52}, "HSE06": {"valence_band_top_eV": -0.15, "conduction_band_bottom_eV": 0.61}}, "host_static_permittivity_in_r²SCAN_principal_values": [21.2, 119.8, 139.8], "r²SCAN+rVV10": {"moments_and_shares": "within VASP's atomic spheres", "nearest_atoms_of_the_replaced_atom_Å": {"As": [2.61, 2.92, 2.92]}, "by_charge": {"+1": {"nearest_atoms_Å": {"As": [3.23]}, "guest_off_its_site_Å": 1.11, "largest_move_of_a_host_atom_Å": 0.31, "the_cell's_moment_μB": 0, "highest_filled_orbital": {"eV": -0.15, "percent_on_the_guest": 0}, "lowest_empty_orbital": {"percent_on_the_guest": 0}}, "-1": {"nearest_atoms_Å": {"As": [2.96, 3.05]}, "guest_off_its_site_Å": 1.23, "largest_move_of_a_host_atom_Å": 1.05, "the_cell's_moment_μB": 0, "highest_filled_orbital": {"eV": -0.2, "percent_on_the_guest": 0}, "lowest_empty_orbital": {"eV": 0.69, "percent_on_the_guest": 0}}}}, "HSE06": {"moments_and_shares": "Hirshfeld's and Voronoi's, in our DFT code", "nearest_atoms_of_the_replaced_atom_Å": {"As": [2.59, 2.91, 2.91]}, "by_charge": {"+1": {"nearest_atoms_Å": {"As": [3.23]}, "guest_off_its_site_Å": 1.11, "largest_move_of_a_host_atom_Å": 0.32, "the_cell's_moment_μB": 0, "highest_filled_orbital": {"eV": -0.17, "percent_on_the_guest": 0}, "lowest_empty_orbital": {"eV": 0.88, "percent_on_the_guest": 0}}, "-1": {"nearest_atoms_Å": {"As": [3.06, 3.08]}, "guest_off_its_site_Å": 1.19, "largest_move_of_a_host_atom_Å": 1.11, "the_cell's_moment_μB": 0, "highest_filled_orbital": {"eV": -0.24, "percent_on_the_guest": 0}, "lowest_empty_orbital": {"eV": 1.04, "percent_on_the_guest": 0}}}}, "DD-RSH-CAM": {"moments_and_shares": "Hirshfeld's and Voronoi's, in our DFT code", "nearest_atoms_of_the_replaced_atom_Å": {"As": [2.6, 2.92, 2.92]}, "by_charge": {"+1": {"nearest_atoms_Å": {"As": [3.23]}, "guest_off_its_site_Å": 1.15, "largest_move_of_a_host_atom_Å": 0.32, "the_cell's_moment_μB": 0, "highest_filled_orbital": {"eV": -0.16, "percent_on_the_guest": 0}, "lowest_empty_orbital": {"eV": 0.74, "percent_on_the_guest": 0}}, "-1": {"nearest_atoms_Å": {"As": [3.02, 3.06]}, "guest_off_its_site_Å": 1.26, "largest_move_of_a_host_atom_Å": 1.1, "the_cell's_moment_μB": 0, "highest_filled_orbital": {"eV": -0.23, "percent_on_the_guest": 0}, "lowest_empty_orbital": {"eV": 0.84, "percent_on_the_guest": 0}}}}}, "structure": {"host": {"relaxed_in": "r²SCAN+rVV10", "relaxed_by": "our DFT code", "cell": {"a": 14.613, "b": 4.022, "c": 9.989, "beta": 94.73}, "sites": [["As", "4i", 0.1175, 0, 0.4386], ["As", "4i", 0.2951, 0, 0.8586], ["Te", "4i", 0.1283, 0, 0.9679], ["Te", "4i", 0.2785, 0, 0.3361], ["Te", "4i", 0.4653, 0, 0.7121]], "starting_structure": "a measured one from the Crystallography Open Database"}, "defect_in_r²SCAN+rVV10": {"supercell_vectors_Å": [[-0.856, 0.0, 9.952], [7.307, -10.054, 0.024], [7.307, 10.054, 0.024]], "the_16_nearest_atoms_from_the_guest_by_charge_Å": {"+1": [["As", -1.74, 0.0, 0.48], ["As", 0.26, -2.06, -2.46], ["As", 0.27, 2.07, -2.47], ["Te", -2.54, -2.01, -1.07], ["Te", -2.54, 2.02, -1.07], ["Te", 0.38, -1.97, 2.82], ["Te", 0.37, 1.98, 2.81], ["As", 2.87, -1.95, 2.08], ["As", 2.87, 1.96, 2.08], ["Te", 1.02, -3.92, -0.34], ["Te", 1.03, 3.93, -0.34], ["Te", -0.65, 0.0, -4.22], ["As", -1.47, -3.99, 0.45], ["As", -1.46, 3.99, 0.46], ["Te", 2.82, -2.01, -3.35], ["Te", 2.83, 2.02, -3.35]], "-1": [["As", 0.58, -1.32, 1.16], ["As", 0.76, 2.42, 1.53], ["As", -3.01, 0.22, 0.44], ["Te", -1.86, -1.61, 2.24], ["Te", 1.72, 0.37, 2.91], ["Te", 3.0, 0.37, -1.58], ["Te", -1.77, 2.39, 2.32], ["As", -1.61, -1.86, -2.88], ["Te", -0.83, -3.7, -0.83], ["As", -1.72, 2.49, -2.83], ["As", 3.88, -1.63, -0.02], ["Te", 0.88, -1.65, -3.89], ["As", -1.07, 0.41, 4.26], ["Te", -0.91, 4.36, -0.79], ["Te", 0.81, 2.33, -3.84], ["As", 3.93, 2.35, -0.01]]}}}, "notes": {"on all the methods": ["Charges from +1 to −1 were calculated, in a supercell of 50 atoms whose images lie 10.0 Å apart. There, at one mean-value k-point, away from Γ, VASP relaxed 70 defect structures with PBEsol, and then, with r²SCAN+rVV10, the best at each charge that the defect held. A relaxation stops, often at its first step in the second functional, once it is predicted to gain under 4 meV more in the first or 8 meV in the second (16 after its first step), and that gain is counted. One that runs out of steps may have up to 50 meV left. The size correction (after Kumagai and Oba) uses a static permittivity of 21 to 140 by axis. Of the structures in PBEsol, 28 began from random distortions on the reported site, at charges of +1, 0 and −1, and three of these came to no usable end. Where PBEsol left other forms near the best there, the lowest few were relaxed in r²SCAN+rVV10 too. Last, six in PBEsol began from the best structure of a nearby charge. That stage, with its finds carried to nearby charges, lowered the first supercell's own state by 0.16 eV at −1. Since the first supercell's size can decide between close structures, four more of them, at charges of +1 and −1, were relaxed in r²SCAN+rVV10 in a larger one too. No clearly lower state came of that. Each of three sites of Te had its own search through the charges. The numbers here are for the site Te2, on which the defect costs least in r²SCAN+rVV10, to within 0.05 eV, at a charge of −1.", "The levels on the other sites are only for information, and are from r²SCAN+rVV10's energies in the first supercell, counted from HSE06's valence-band top. On Te3 it costs 0.14 eV more in mid-gap, and has (+1/−1) at 0.59 eV. On Te1 it costs 0.01 eV less in mid-gap, and has (+1/−1) at 0.65 eV.", "Only the nearest neighbours are listed, so longer bonds may be left out.", "An element's sites are numbered in the order in which the structure lists them.", "Every value leaves out spin–orbit coupling, which in r²SCAN+rVV10 narrows the host's gap by 0.14 eV (26%).", "The host was relaxed with its symmetry kept. On a coarser k-mesh that both codes took, VASP's gap with the supercell's PAW files differs from our DFT code's in HSE06 by −0.042 eV (−5.5%), and in DD-RSH-CAM by −0.019 eV (−3.1%). The conduction-band bottom is set by our DFT code's gap, so depths below it from VASP's cells would change by as much against VASP's own.", "DD-RSH-CAM's share of exact exchange comes from the electronic permittivity in r²SCAN, and wasn't made self-consistent. Fitted to the screening in the random-phase approximation on r²SCAN's bands, its inverse range is 1.20 Å⁻¹.", "The search can still miss a lower structure. In 91 settled defects of a random sample, twelve further random starting structures at each charge that they held lowered the least energy at some Fermi level by over 0.1 eV in 11, in r²SCAN's first supercell. The median of those falls was 0.4 eV (17% of the gap), and the largest 1.9 eV. Counting unstable charges too, 27 of 424 states fell by over 0.1 eV. This record's values include no such further random structures.", "At a charge of −1, the stage with random starts replaced the search's earlier state, for a gain of under 0.5 eV. That earlier state may not have gone on to any larger supercell or hybrid, where it could be the lower. ", "To scale any error here, 0.1 eV is 13% of this crystal's gap in HSE06. The tests and other runs of ours that the methods' notes cite mostly used earlier builds of the programs."], "on r²SCAN+rVV10": ["Aligned by the mean electrostatic potential, HSE06's valence-band top lies 0.15 eV below r²SCAN+rVV10's, and its conduction-band bottom 0.09 eV above r²SCAN+rVV10's, whose gap is 0.52 eV with the supercell's settings. Unless it is said below, a deep level stays put while those edges move, so its depth changes by that edge's shift.", "With r²SCAN+rVV10, VASP also relaxed the states that are stable or nearly so in a larger supercell, of 100 atoms whose images lie 14.6 Å apart, and corrected them likewise. That changed their energies by +0.08 eV at +1, −0.01 eV at 0 and +0.11 eV at −1. In that cell they and the perfect crystal were last relaxed with four k-points in place of one, which by itself changed their energies by up to 0.02 eV. The results include those changes, while the structures are the first cell's. Any other charge takes the change of the nearest one that was repeated. Counting from the valence-band top, the first cell alone gave (+1/−1) at 0.53 eV.", "The level (+1/−1) takes more than one electron at once (negative U), and there the charge 0 lies 0.22 eV higher by a hydrogen-like estimate.", "F₂ is taken as no richer than at 1000 K and 1 bar, and all else is at 0 K.", "The chemical potentials rest on energies at 0 K in r²SCAN+rVV10, by our DFT code, of the elements, the host and any competing phases, each relaxed within its symmetry and searched for lower magnetic states in small cells. Those phases were picked from lists of known and predicted crystals by earlier calculations and learned potentials' estimates, so one may have been missed. Unmeasured cells that seem to be only the host with a little of the guest weren't counted.", "The potentials depend on a compound that is made of molecules, and is counted as a solid at 0 K. If it's a gas in a real growth, the defect's cost could differ by an eV or more."], "on HSE06": ["Our DFT code then relaxed the perfect cell and three of the defect's structures in HSE06, on the same lattice but without dispersion forces. The perfect cell's atoms moved by up to 0.03 Å, which gained 0.08 eV, and the defect's structures were given the same moves beforehand. The valence-band top and the gap of 0.73 eV are HSE06's by our DFT code for the crystal's own cell, whose atoms were relaxed likewise, but on a k-mesh and with its symmetry kept. That narrowed the gap by 0.03 eV.", "At each structure's end our DFT code searched for a lower electronic state, with the net spin free. The atoms were held in that search, so it can miss a state that is lower only once they have moved. For the states that count it found none more than 0.03 eV lower.", "With r²SCAN+rVV10, VASP also relaxed the states that are stable or nearly so in a larger supercell, of 100 atoms whose images lie 14.6 Å apart, and corrected them likewise. That changed their energies by +0.08 eV at +1, −0.01 eV at 0 and +0.11 eV at −1. In that cell they and the perfect crystal were last relaxed with four k-points in place of one, which by itself changed their energies by up to 0.02 eV. HSE06 wasn't run in that cell, and its energies at those charges are given the same changes. Any other charge takes the change of the nearest one that was repeated.", "As the Fermi level rises through the gap, the defect's charge goes from +1 to −1. (+1/−1) lies 0.51 eV above the valence-band top and 0.22 eV below the conduction-band bottom. It takes more than one electron at once (negative U), and there the charge 0 lies 0.22 eV higher by a hydrogen-like estimate.", "Counting from the valence-band top, the study from r²SCAN+rVV10's energies, in HSE06's gap of 0.76 eV on r²SCAN's structure, has (+1/−1) at 0.54 eV.", "The defect's own relaxation in HSE06 gained 0.03 eV at +1, 0.06 eV at 0 and 0.13 eV at −1."], "on DD-RSH-CAM": ["Our DFT code then relaxed the perfect cell and three of the defect's structures in DD-RSH-CAM, on the same lattice but without dispersion forces. The perfect cell's atoms moved by up to 0.02 Å, which gained 0.02 eV, and the defect's structures were given the same moves beforehand. The valence-band top and the gap of 0.60 eV are DD-RSH-CAM's by our DFT code for the crystal's own cell, whose atoms were relaxed likewise, but on a k-mesh and with its symmetry kept. That hardly changed the gap. DD-RSH-CAM's share of exact exchange falls from 100% at short range to 3% at long range, which is the inverse of the crystal's electronic permittivity, and is half way between at 0.4 Å.", "At each structure's end our DFT code searched for a lower electronic state, with the net spin free. The atoms were held in that search, so it can miss a state that is lower only once they have moved. For the states that count it found none more than 0.03 eV lower.", "With r²SCAN+rVV10, VASP also relaxed the states that are stable or nearly so in a larger supercell, of 100 atoms whose images lie 14.6 Å apart, and corrected them likewise. That changed their energies by +0.08 eV at +1, −0.01 eV at 0 and +0.11 eV at −1. In that cell they and the perfect crystal were last relaxed with four k-points in place of one, which by itself changed their energies by up to 0.02 eV. DD-RSH-CAM wasn't run in that cell, and its energies at those charges are given the same changes. Any other charge takes the change of the nearest one that was repeated.", "As the Fermi level rises through the gap, the defect's charge goes from +1 to −1. (+1/−1) lies 0.45 eV above the valence-band top and 0.15 eV below the conduction-band bottom. It takes more than one electron at once (negative U), and there the charge 0 lies 0.15 eV higher by a hydrogen-like estimate.", "Counting from the valence-band top, the study from r²SCAN+rVV10's energies, in HSE06's gap of 0.8 eV, has (+1/−1) at 0.54 eV. That puts (+1/−1) 0.22 eV below HSE06's conduction-band bottom.", "The defect's own relaxation in DD-RSH-CAM gained 0.05 eV at +1, 0.11 eV at 0 and 0.08 eV at −1."]}, "run_times": ["HSE06 single point, with a search for lower states, in our DFT code (50 atoms): 1,056 s on 8 vCPUs (Intel Xeon).", "HSE06 relaxation, with a search for lower states, in our DFT code, 4 runs (50 atoms): 527 to 2,368 s each on 8 vCPUs (AMD EPYC, Intel Xeon).", "HSE06 band edges of the host in our DFT code, 2 runs (10 atoms): 48 to 109 s each on 16 vCPUs (AMD EPYC).", "HSE06 relaxation of the host's own cell in our DFT code (10 atoms): 131 s on 8 vCPUs (Intel Xeon).", "DD-RSH-CAM single point, with a search for lower states, in our DFT code (50 atoms): 1,022 s on 8 vCPUs (Intel Xeon).", "DD-RSH-CAM relaxation, with a search for lower states, in our DFT code, 5 runs (50 atoms): 517 to 3,663 s each on 8 vCPUs (AMD EPYC, Intel Xeon).", "DD-RSH-CAM band edges of the host in our DFT code, 2 runs (10 atoms): 69 to 211 s each on 16 vCPUs (AMD EPYC, Intel Xeon).", "DD-RSH-CAM relaxation of the host's own cell in our DFT code (10 atoms): 118 s on 8 vCPUs (Intel Xeon).", "HSE06 single point of a reference in our DFT code, 2 runs (2 to 3 atoms): 5 to 43 s each on 8 vCPUs (AMD EPYC).", "r²SCAN+rVV10 single point, with a search for lower states, in our DFT code, 3 runs (50 atoms): 72 to 104 s each on 8 vCPUs (AMD EPYC).", "r²SCAN+rVV10 single point of a reference in our DFT code, 2 runs (2 to 3 atoms): 4 to 8 s each on 8 vCPUs (AMD EPYC)."]}